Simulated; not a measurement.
{"formula": "BaLaAuSeS2", "space_group": "Cmcm", "property": "point defect", "of": {"defect": "Zr on La's site"}, "method": {"name": "r²SCAN+rVV10 supercell at one k-point, searched from several starting structures in PBEsol, corrected for its size, and set against HSE06's band edges", "program": "VASP 6.6.1, with our DFT code for the band edges and the permittivity, and pydefect 0.10.1 for the correction"}, "notes": ["Charges from +1 to −1 were calculated, in a supercell of 60 atoms whose images lie 10.9 Å apart. There, at one mean-value k-point, away from Γ, VASP relaxed eleven defect structures with PBEsol, and then, with r²SCAN+rVV10, the best at each charge that the defect held. A relaxation stops, often at its first step in the second functional, once it is predicted to gain under 4 meV more in the first or 8 meV in the second, and that gain is counted. One that runs out of steps may have up to 50 meV left. The size correction (after Kumagai and Oba) uses a static permittivity of 12.2 to 19.1 by axis.", "Where Zr has a partly filled d or f shell, its levels are less sure, since r²SCAN misplaces such a shell. Much of the conduction-band bottom lies on La, whose 4f levels r²SCAN+rVV10 misplaces, so the defect's levels are less sure than usual.", "The remaining notes are on the crystal's structure and ground state.", "The gap in r²SCAN+rVV10 is typically 20 to 30% too narrow, by our tests."], "caution": "Some of these results are doubtful; see the notes after them.", "structure": {"cell": {"a": 4.231, "b": 13.939, "c": 10.941}, "sites": [["Ba", "4c", 0, 0.2414, 0.25], ["La", "4a", 0, 0, 0], ["Au", "4c", 0, 0.5334, 0.25], ["Se", "4c", 0, 0.9139, 0.25], ["S", "8f", 0, 0.3636, 0.5637]], "relaxed_in": "r²SCAN+rVV10", "starting_structure": "a calculated one from the Open Quantum Materials Database"}, "values": {"host_band_gap_eV": 2.43, "stable_charges": [1, 0], "further_charges_may_be_stable": true, "transition_levels": [{"charges": "+1/0", "above_valence_band_eV": 1.76, "below_conduction_band_eV": 0.67, "kind": "electron localised at the defect"}], "formation_energy_with_fermi_level_at_valence_band_top_eV": {"+1": 0.11, "0": 1.87, "-1": 4.55}, "formation_energy_with_fermi_level_in_mid_gap_eV": 1.33, "growth_for_these_energies": {"favours_the_defect": "most", "chemical_potentials_from_elements_at_0_K_eV": {"Zr": -5.17, "La": -5.8}, "in_equilibrium_with": ["the phases into which the crystal would decompose, in its place", "solid BaSe from the Materials Project", "solid LaS₂ from the Materials Project", "solid Ba₂ZrSe₂S₂ from Alexandria"]}, "unpaired_electrons": {"+1": 0, "0": 1}, "capture_of_a_carrier": {"charge_before": 0, "captures": "hole", "zero_phonon_line_eV": 1.76, "relaxation_energy_eV": 0.4, "mean_phonon_energy_meV": 26, "huang_rhys_factor": 15.6, "classical_barrier_to_nonradiative_capture_eV": 1.15, "emission_peak_if_radiative_eV": 1.36, "emission_width_at_300_K_eV": 0.35}}, "ground_state": {"method": "r²SCAN+rVV10", "program": "our DFT code", "energy_above_hull_meV_per_atom": 44, "magnetic_order": "none"}, "notes_on_the_results": {"notes": ["Aligned by the mean electrostatic potential, HSE06's valence-band top lies 0.32 eV below r²SCAN+rVV10's, and its conduction-band bottom 0.15 eV above r²SCAN+rVV10's, whose gap is 1.95 eV with the supercell's settings. These values leave out spin–orbit coupling, which narrows the ground state's gap by 0.02 eV. Unless it is said below, a deep level stays put while those edges move, so its depth changes by that edge's shift.", "At the level (+1/0) the electron is localised on a single Zr (one with 4 S and 2 Se neighbours). Its energy is taken from the orbital that it fills, in the distorted cell with that orbital empty, since r²SCAN would spread it out, and moves with the conduction-band bottom from r²SCAN to HSE06. It isn't known whether the defect can turn negative, since no starting structure put a second electron into the first one's distortion.", "At a charge of +1, it has 4 S at 2.62 Å, 2 Se at 2.80 Å and 4 Au at 3.49 to 3.53 Å, where La had 4 S at 2.93 Å, 2 Se at 2.99 Å and 4 Au at 3.49 Å. At a charge of 0 the defect has the localised electron. 74% of its orbital is on one Zr. The Zr's 4 bonds to S, of 2.62 Å, lengthen by 0.09 Å, and its 2 bonds to Se, of 2.80 Å, hardly change.", "These energies put the crystal 44 meV per atom above its competing phases of other formulas, so it is taken as level with them, which narrows the chemical potentials' range or fixes them.", "At a charge of 0 the defect can capture a hole from the valence-band top, which frees 1.76 eV. The atoms then move, by 3.8 amu^½ Å in mass-weighted distance, and give 0.40 eV to phonons, so the emission peaks at 1.36 eV. Of that relaxation, 0.16 eV is the correction for the cell's size, mostly for the ions' polarisation beyond it. The motion and its forces are only those within the cell. By the forces that set off that motion, the phonons' mean energy is 26 meV, and so the Huang–Rhys factor is 16. That makes the band 0.24 eV wide at half its height in the cold, and 0.35 eV at 300 K. The two states' parabolas cross 1.1 eV up, which is the classical barrier to capture without light. Any error in HSE06's gap passes into these energies. Stiff modes rule the phonons' mean energy, so the Huang–Rhys factor is a lower bound. In our tests in GaN, this method's emission peaks were 0.15 to 0.9 eV too low.", "Only the nearest neighbours are listed, so longer bonds may be left out. HSE06 often makes so wide a gap too narrow, by a few tenths of an eV or, in the widest, by over 2 eV, so levels may lie further from one edge or both than is given, and one just inside the true gap may be missed. The edges' error also passes into the formation energies of charged states, and of those with a shallow or localised carrier."], "on_the_method": {"known_error": "Twenty donors' levels were 0.15 eV from measured ones on average, but the seven deeper than 0.1 eV were 0.4 off and the worst 1.4; formation energies were 0.5 eV off for Schottky and Frenkel pairs, nearly all in halides, and a like calculation of neutral oxygen vacancies was 0.8 eV off."}}, "run_times": {"this_property": ["Our DFT code, r²SCAN single point, 2 runs (12 atoms): 14 s (48 k-points) and 22 s (144 k-points) on 4 vCPUs (AMD EPYC).", "Our DFT code, r²SCAN single point with band energies (12 atoms, 48 k-points, bands at 52 k-points): 9 s on 16 vCPUs (AMD EPYC).", "Our DFT code, r²SCAN single point with band energies, 2 runs (12 atoms, 48 k-points, bands at 8 k-points): 10 to 19 s each on 4 vCPUs (AMD EPYC).", "Our DFT code, HSE06 single point with band energies (12 atoms, 48 k-points, bands at 2 k-points): 3.4 min on 16 vCPUs (AMD EPYC).", "Our DFT code, r²SCAN single point with band energies (12 atoms, 81 k-points, bands at 4 k-points): 12 s on 4 vCPUs (AMD EPYC).", "Our DFT code, r²SCAN DFPT Γ-point phonons, permittivity and Born charges with their ground state (12 atoms, 81 k-points, further k-points of its own for the field's response): 57 s on 16 vCPUs (AMD EPYC).", "pydefect, finite-size charge corrections, 16 runs: 2 to 5 s each on 4 vCPUs, summing to 48 s.", "Its runs, timed or not, include those on the perfect crystal, and any on an element, but not those behind its hull of competing phases."]}}